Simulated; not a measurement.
{"material": "amorphous SiO₂/largely crystalline HfO₂ with an oxide layer of 75% Lu and 25% Ti", "family": "dipole layers between amorphous silica and largely crystalline hafnia", "design": {"dopant": "Lu", "codopant": "Ti", "share": 25}, "added_cations_1e14_per_cm2": {"Lu": 5.44, "Ti": 1.81}, "method": "Learned potentials made this structure. NEP89 quenched the two films, and PET-MAD relaxed them, and then, with every mass set to 25 u, melted the middle of the stack at 5000 K, held it at 3200 K for 4.5 ps, cooled it to 1400 K in 9 ps and then to 100 K, and relaxed it. r²SCAN at 500 eV (PAW, Γ point, dipole correction) then relaxed it for up to 12 steps, towards 0.12 eV/Å. Atoms tagged 0 stayed where the potentials put them, and those tagged 2 moved as one body. The undoped stacks' and crystalline oxides' values were calculated beforehand in the DFT code, with the same PAW files. A threshold shift is the vacuum step of a blank, which is the same stack with a layer of HfO₂, less this stack's.", "check_against_measurements": "This method missed its check: for six elements, differences between mean shifts were 0.32 V off, where 0.25 was allowed and predicting no change gives 0.44. That supports a large change's direction, and not its size. The other quantities are unchecked. No measured shift was compared for Lu. Measured with Ti alone, in other stacks: about +0.25 V for 1 nm of its oxide (Maeng et al., Applied Physics Letters 96, 082905, 2010).", "limits": "There is no silicon channel, gate metal or fixed charge, and the layer was put at the interface by hand. The potentials have no explicit long-range electrostatics. PET-MAD's energies favour large dipoles more than r²SCAN's do, so it probably exaggerates differences between layers. The slab's free faces can set its gap. The melt's height is fixed by an assumed volume for each oxide, which the added thickness mostly repeats.", "note": "This is one small glass. Its step scatters from glass to glass by 0.6 to 1.2 V, depending on the layer, so only the mean of many is a prediction. A state's shares are as the DFT code divides it among the atoms, and another division would give other shares.", "zero_of_the_shifts": "The blank only adds HfO₂ to HfO₂, which should shift nothing, yet its vacuum step lies 0.26 ± 0.05 V from that of the stack with no layer, for an unknown cause. So the zero of these shifts is unsure by about that much, and those from the blank were mostly more negative than the measured ones. This layer's mean shift is negative from the blank and positive from the stack with no layer, so the calculation doesn't show which way it moves a threshold.", "threshold_shift_of_all_cells_V": {"mean": -0.221, "standard_error": 0.071, "cells": 128, "mean_from_the_stack_with_no_layer": 0.044}, "r2SCAN": {"vacuum_step_hafnia_less_silica_eV": -1.476, "slab_gap_eV": 3.344, "highest_filled_state_shares": {"O": 0.95, "Si": 0.0, "Hf": 0.05, "Ti": 0.0, "Lu": 0.0}, "lowest_empty_state_shares": {"O": 0.2, "Si": 0.01, "Hf": 0.02, "Ti": 0.75, "Lu": 0.02}, "threshold_shift_V": -0.142, "largest_force_left_eV_per_angstrom": 0.098, "dopants": {"Lu": {"effective_coordination_number": 5.09, "oxygen_bond_angstrom": 2.181, "share_of_its_oxygens_on_Si": 0.56, "share_of_its_oxygens_on_Hf": 0.48}, "Ti": {"effective_coordination_number": 4.03, "oxygen_bond_angstrom": 1.843, "share_of_its_oxygens_on_Si": 0.33, "share_of_its_oxygens_on_Hf": 0.44}}, "Si_O_Si_bridges": 40, "oxygens_on_one_Si": 16, "O_O_bonds": 0}, "structure_from_the_learned_potentials": {"cell_angstrom": [10.5, 10.5, 29.0], "elements": "O O O O Si O Si O O O O O Si O O Si Si Si O Si Si O O O Si O Si O O Si O O O Si O O O O O Si Si O O Si O O O O O Si Si O O O O O O Si Si O Si O O O Si Si O O Si O O Si O O Hf Hf O O O O O O O O O Hf Hf O Hf O Hf Hf Hf Hf O O Hf O Hf O O O O O O O O Hf Hf O Hf Hf Hf O O O Hf O O O O O O Hf O Hf O O O O O O Hf Hf O O O Hf O O O O Hf Hf O Ti O Lu O Lu O Lu O O O O Lu O O O Lu Ti O O Lu", "tags": "101100001101111010111001000011101101111100010001011101000000111001010010112112121122211212111222212212111212222211222221211211111212212111122212111111111111111111111", "positions_angstrom": [[2.378, 9.732, 11.846], [8.443, 6.073, 7.798], [7.86, 4.735, 10.081], [0.344, 1.066, 11.947], [9.724, 2.888, 8.28], [2.887, 0.908, 7.984], [4.263, 3.494, 6.952], [10.034, 6.24, 5.788], [0.73, 9.248, 10.095], [0.711, 7.571, 12.276], [4.219, 4.968, 6.285], [9.593, 6.703, 10.156], [3.528, 1.746, 9.229], [4.882, 6.504, 10.729], [4.51, 7.039, 13.417], [7.697, 0.242, 5.809], [1.921, 0.901, 11.79], [8.454, 5.959, 6.165], [7.514, 2.934, 11.865], [3.714, 6.88, 14.943], [5.557, 6.407, 12.23], [3.634, 6.554, 8.147], [2.22, 6.694, 5.982], [9.829, 4.112, 11.682], [1.938, 1.7, 6.898], [7.77, 4.581, 5.575], [6.352, 8.117, 6.069], [4.83, 7.526, 5.925], [5.022, 10.364, 17.931], [5.252, 9.941, 10.309], [6.568, 3.0, 14.399], [3.028, 2.708, 6.196], [8.915, 8.859, 8.921], [8.994, 5.583, 9.216], [8.655, 2.882, 7.092], [9.038, 2.272, 9.674], [5.304, 9.746, 11.927], [6.983, 7.196, 12.291], [2.482, 1.713, 10.492], [8.665, 3.45, 10.797], [7.491, 9.409, 8.452], [9.236, 10.458, 5.366], [0.541, 7.594, 7.883], [1.543, 8.396, 11.197], [6.641, 9.567, 5.337], [3.904, 3.24, 8.544], [10.012, 4.357, 8.914], [6.814, 9.79, 9.88], [6.643, 8.289, 7.652], [3.902, 7.251, 9.638], [6.966, 3.841, 13.08], [8.19, 1.328, 16.528], [7.672, 0.173, 7.443], [9.351, 6.847, 14.283], [0.144, 10.117, 7.65], [0.609, 8.67, 5.482], [5.844, 3.1, 6.781], [0.024, 8.908, 8.731], [0.727, 7.261, 6.283], [7.322, 1.73, 5.257], [8.303, 5.871, 14.987], [2.692, 1.39, 13.131], [2.492, 7.358, 10.417], [1.306, 0.767, 5.726], [0.179, 10.134, 6.02], [3.427, 1.909, 14.502], [0.671, 2.4, 7.698], [5.751, 4.838, 12.641], [3.73, 6.478, 6.549], [7.495, 7.1, 5.523], [4.8, 0.915, 9.795], [7.357, 3.101, 6.164], [5.133, 7.322, 17.921], [4.956, 1.735, 19.816], [7.447, 7.134, 23.315], [1.112, 3.556, 19.668], [7.934, 6.627, 19.046], [8.595, 1.885, 23.743], [4.21, 5.804, 16.043], [8.921, 3.636, 21.93], [3.903, 3.735, 17.659], [10.34, 8.935, 19.97], [3.344, 5.381, 23.74], [0.947, 3.632, 21.737], [0.908, 8.884, 23.695], [1.17, 0.177, 19.62], [8.951, 1.979, 18.255], [8.596, 8.883, 23.743], [3.767, 5.622, 18.21], [6.195, 3.637, 21.73], [6.21, 7.062, 19.651], [3.898, 1.684, 17.895], [3.668, 8.861, 18.404], [7.447, 3.635, 23.316], [3.35, 8.888, 23.739], [6.154, 8.886, 23.684], [4.786, 8.887, 22.21], [8.001, 0.402, 19.135], [10.038, 8.885, 22.221], [3.349, 1.885, 23.739], [8.75, 5.141, 16.315], [3.666, 3.635, 21.922], [4.266, 8.326, 15.587], [2.251, 5.253, 19.492], [2.388, 8.929, 19.925], [3.671, 7.135, 21.93], [10.492, 3.532, 18.038], [4.786, 1.887, 22.209], [7.45, 0.133, 23.316], [0.905, 1.886, 23.698], [10.038, 1.886, 22.222], [2.2, 3.633, 23.32], [6.145, 0.21, 19.606], [2.523, 7.245, 17.988], [8.919, 7.138, 21.925], [6.15, 5.386, 23.687], [2.2, 7.135, 23.32], [6.197, 7.133, 21.728], [0.949, 7.138, 21.736], [10.414, 9.081, 16.214], [3.67, 0.138, 21.923], [4.954, 5.57, 19.898], [5.519, 2.048, 16.663], [2.204, 0.134, 23.321], [5.196, 8.876, 20.041], [9.124, 5.183, 18.287], [2.308, 1.958, 19.327], [10.298, 1.868, 20.121], [7.831, 0.854, 13.485], [0.902, 5.389, 23.688], [10.482, 1.247, 14.845], [8.592, 5.388, 23.739], [4.783, 5.384, 22.212], [1.092, 0.215, 16.143], [6.154, 1.888, 23.683], [2.027, 9.7, 14.69], [10.295, 5.334, 20.094], [6.73, 1.089, 15.262], [7.268, 8.736, 17.371], [8.922, 0.135, 21.93], [0.948, 0.134, 21.74], [6.197, 0.134, 21.73], [1.086, 7.109, 19.556], [10.034, 5.388, 22.215], [9.492, 9.434, 13.236], [9.679, 0.71, 13.363], [6.866, 6.602, 15.359], [9.465, 6.128, 12.142], [2.178, 6.817, 14.677], [0.559, 8.093, 14.441], [3.788, 3.439, 14.424], [5.189, 3.948, 15.796], [2.469, 10.399, 17.825], [10.318, 6.993, 18.066], [10.483, 0.431, 17.985], [6.525, 9.44, 14.814], [3.909, 9.563, 13.685], [4.7, 0.849, 14.466], [8.102, 4.869, 13.676], [2.715, 1.624, 15.966], [9.293, 8.936, 17.997], [6.195, 8.116, 16.153], [7.935, 3.61, 18.631], [4.424, 8.794, 9.504], [7.349, 9.266, 12.83]]}, "structure_after_r2SCAN": {"cell_angstrom": [10.5, 10.5, 29.0], "elements": "O O O O Si O Si O O O O O Si O O Si Si Si O Si Si O O O Si O Si O O Si O O O Si O O O O O Si Si O O Si O O O O O Si Si O O O O O O Si Si O Si O O O Si Si O O Si O O Si O O Hf Hf O O O O O O O O O Hf Hf O Hf O Hf Hf Hf Hf O O Hf O Hf O O O O O O O O Hf Hf O Hf Hf Hf O O O Hf O O O O O O Hf O Hf O O O O O O Hf Hf O O O Hf O O O O Hf Hf O Ti O Lu O Lu O Lu O O O O Lu O O O Lu Ti O O Lu", "tags": "101100001101111010111001000011101101111100010001011101000000111001010010112112121122211212111222212212111212222211222221211211111212212111122212111111111111111111111", "positions_angstrom": [[2.386, 9.761, 11.814], [8.443, 6.073, 7.798], [7.855, 4.682, 10.06], [0.285, 0.998, 11.826], [9.724, 2.888, 8.28], [2.887, 0.908, 7.984], [4.263, 3.494, 6.952], [10.034, 6.24, 5.788], [0.744, 9.242, 10.083], [0.739, 7.557, 12.232], [4.219, 4.968, 6.285], [9.55, 6.674, 10.178], [3.526, 1.754, 9.221], [4.907, 6.471, 10.628], [4.434, 6.92, 13.303], [7.697, 0.242, 5.809], [1.875, 0.917, 11.738], [8.454, 5.959, 6.165], [7.477, 2.846, 11.765], [3.624, 6.756, 14.802], [5.516, 6.325, 12.141], [3.634, 6.554, 8.147], [2.22, 6.694, 5.982], [9.842, 3.978, 11.646], [1.938, 1.7, 6.898], [7.77, 4.581, 5.575], [6.352, 8.117, 6.069], [4.83, 7.526, 5.925], [4.966, 10.266, 17.715], [5.236, 9.939, 10.277], [6.581, 2.934, 14.286], [3.028, 2.708, 6.196], [8.914, 8.856, 8.926], [8.97, 5.562, 9.213], [8.655, 2.882, 7.092], [9.037, 2.224, 9.628], [5.277, 9.684, 11.88], [6.92, 7.124, 12.253], [2.464, 1.728, 10.458], [8.654, 3.38, 10.75], [7.491, 9.409, 8.452], [9.236, 10.458, 5.366], [0.541, 7.594, 7.883], [1.572, 8.411, 11.178], [6.641, 9.567, 5.337], [3.904, 3.24, 8.544], [10.012, 4.357, 8.914], [6.811, 9.789, 9.88], [6.643, 8.289, 7.652], [3.912, 7.262, 9.605], [6.917, 3.773, 12.951], [8.117, 1.176, 16.379], [7.672, 0.173, 7.443], [9.296, 6.781, 14.237], [0.144, 10.117, 7.65], [0.609, 8.67, 5.482], [5.844, 3.1, 6.781], [0.024, 8.908, 8.731], [0.727, 7.261, 6.283], [7.322, 1.73, 5.257], [8.2, 5.796, 14.848], [2.552, 1.502, 13.078], [2.529, 7.37, 10.425], [1.306, 0.767, 5.726], [0.179, 10.134, 6.02], [3.406, 1.935, 14.392], [0.671, 2.4, 7.698], [5.697, 4.742, 12.495], [3.73, 6.478, 6.549], [7.495, 7.1, 5.523], [4.797, 0.922, 9.793], [7.357, 3.101, 6.164], [5.032, 7.228, 17.741], [4.897, 1.626, 19.624], [7.377, 7.058, 23.111], [1.032, 3.476, 19.469], [7.814, 6.423, 18.918], [8.525, 1.809, 23.539], [4.127, 5.699, 15.906], [8.851, 3.56, 21.726], [3.897, 3.663, 17.528], [10.259, 8.863, 19.772], [3.275, 5.305, 23.537], [0.877, 3.556, 21.533], [0.838, 8.808, 23.492], [1.123, 0.116, 19.432], [8.881, 1.882, 18.083], [8.526, 8.807, 23.539], [3.667, 5.538, 18.043], [6.126, 3.561, 21.527], [6.117, 6.985, 19.456], [3.858, 1.626, 17.722], [3.574, 8.782, 18.2], [7.377, 3.559, 23.113], [3.281, 8.812, 23.536], [6.085, 8.81, 23.48], [4.717, 8.811, 22.006], [7.947, 0.282, 18.964], [9.969, 8.809, 22.017], [3.28, 1.809, 23.535], [8.568, 4.974, 16.146], [3.596, 3.559, 21.718], [4.158, 8.211, 15.47], [2.143, 5.174, 19.284], [2.309, 8.862, 19.727], [3.601, 7.059, 21.726], [10.406, 3.437, 17.838], [4.716, 1.811, 22.006], [7.38, 0.058, 23.112], [0.836, 1.81, 23.494], [9.968, 1.81, 22.018], [2.13, 3.557, 23.116], [6.074, 0.104, 19.396], [2.412, 7.175, 17.802], [8.849, 7.062, 21.721], [6.08, 5.31, 23.483], [2.13, 7.059, 23.117], [6.127, 7.057, 21.525], [0.879, 7.062, 21.532], [10.335, 9.087, 16.067], [3.6, 0.062, 21.719], [4.852, 5.512, 19.725], [5.488, 1.976, 16.522], [2.135, 0.058, 23.118], [5.099, 8.805, 19.846], [9.029, 5.068, 18.104], [2.24, 1.895, 19.15], [10.221, 1.797, 19.929], [7.769, 0.751, 13.353], [0.832, 5.313, 23.484], [10.415, 1.244, 14.712], [8.523, 5.312, 23.536], [4.714, 5.308, 22.008], [1.044, 0.212, 15.976], [6.084, 1.812, 23.48], [1.984, 9.654, 14.573], [10.208, 5.247, 19.89], [6.658, 1.004, 15.104], [7.169, 8.576, 17.287], [8.853, 0.059, 21.727], [0.879, 0.058, 21.537], [6.128, 0.058, 21.526], [0.97, 7.035, 19.338], [9.964, 5.312, 22.012], [9.477, 9.366, 13.156], [9.626, 0.654, 13.243], [6.756, 6.505, 15.216], [9.59, 5.995, 12.122], [2.084, 6.688, 14.565], [0.513, 8.048, 14.367], [3.878, 3.434, 14.364], [5.293, 3.93, 15.744], [2.412, 10.349, 17.647], [10.179, 6.922, 17.87], [10.439, 0.398, 17.81], [6.413, 9.346, 14.69], [3.9, 9.486, 13.626], [4.634, 0.823, 14.311], [8.047, 4.835, 13.508], [2.663, 1.628, 15.835], [9.2, 8.928, 17.82], [6.087, 8.023, 16.03], [7.844, 3.497, 18.462], [4.415, 8.809, 9.449], [7.338, 9.168, 12.709]]}, "run_times": ["melt and quench of 2 cells with the learned potential PET-MAD, 64 runs (165 atoms): 2,186 to 5,502 s each on 4 vCPUs (AMD EPYC, Intel Xeon).", "r²SCAN relaxation, 128 runs (165 atoms): 105 to 862 s each on 16 vCPUs (AMD EPYC, Intel Xeon).", "HSE06 single point, 4 runs (165 atoms): 472 to 562 s each on 16 vCPUs (AMD EPYC)."]}